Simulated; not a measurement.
{"formula": "GdFe3(BO3)4", "space_group": "R32", "property": "orbital make-up of the electronic states", "method": {"name": "r²SCAN+U (U = 2.5 eV on Fe), with Löwdin's projections of the states", "program": "our DFT code", "known_error": "In our tests on eleven compounds of Cr to Ni, VASP's U, which acts on other orbitals than our DFT code's, gave the d states 1 to 9 points more of the valence edge, in one made the lowest empty state another band's, and moved the d states' centre up by up to 0.4 eV and the anion's p down by up to 0.6 in the five where those were compared, while another choice of orbitals often changes a share by 10 to 60% of itself."}, "notes": ["Our DFT code projects the states on free atoms' orbitals, made orthogonal by Löwdin's method, and our own script averages over energy, so counts and shares are approximate.", "The remaining notes are on the crystal's structure and ground state.", "In our tests on oxides, the gap in r²SCAN with a U missed measured ones by 0.5 eV on average, and was about as often too wide as too narrow.", "r²SCAN+U can choose the wrong magnetic order, or give one to a crystal that really has none."], "structure": {"cell": {"a": 9.578, "c": 7.6}, "sites": [["Gd", "3a", 0, 0, 0], ["Fe", "9d", 0.5488, 0, 0], ["B", "3b", 0, 0, 0.5], ["B", "9e", 0.4489, 0, 0.5], ["O", "9e", 0.5923, 0, 0.5], ["O", "9e", 0.8562, 0, 0.5], ["O", "18f", 0.0237, 0.2112, 0.1826]], "relaxed_in": "r²SCAN+U (U = 2.5 eV on Fe)", "starting_structure": "a measured one from the Crystallography Open Database"}, "values": {"filled_shells": null, "shares_of_the_band_edges_percent": null}, "ground_state": {"method": "r²SCAN+U", "program": "our DFT code", "energy_above_hull_meV_per_atom": 10, "magnetic_order": "antiferromagnetic"}, "notes_on_the_results": {"notes": ["A run for this analysis departs from the ground state's: a moment differs by 13.78 μB. So one of the two isn't converged, or they are in different states. For that reason its figures, which follow, don't count as the crystal's values. Filled states per atom, of the shells that this analysis covers, with their centre, and in brackets their mean energies around the 10% and the 90% mark: Gd 5d, 1.1 electrons at −3.44 eV (−6.23 to −1.41); Gd 4f, 7.1 electrons at −3.19 eV (−3.48 to −2.70); Fe 3d, 5.6 electrons at −5.86 eV (−7.53 to −1.97); B 2p, 1.0 electrons at −4.82 eV (−6.80 to −2.56); O 2p, 5.0 electrons at −3.18 eV (−6.68 to −0.78). Energies are from the valence-band top, and states are counted down to −12 eV. A shell may have gaps between its marks, and a little weight in a distant band can pull either one far out. The d shell of Gd is wide enough to take in part of its neighbours' states, so its count can be too high. The U lowers the filled states of the shell that it acts on and raises the empty ones, so these figures depend on its size.", "A run for this analysis departs from the ground state's: a moment differs by 13.78 μB. So one of the two isn't converged, or they are in different states. For that reason its figures, which follow, don't count as the crystal's values. States within 0.3 eV of the valence-band top: 87% O 2p, 10% Fe 3d and 1% Gd 5d. The highest filled state itself is 88% O 2p, 9% Fe 3d and 1% Gd 5d. States within 0.3 eV of the conduction-band bottom: 92% Fe 3d, 6% O 2p and 1% B 2p. The lowest empty state itself is 92% Fe 3d, 4% O 2p, 2% B 2p and 1% Gd 5d. The analysis covers only Gd 5d, Gd 4f, Fe 3d, B 2p and O 2p, so any other shell, such as the s of Gd and Fe, counts among the other orbitals, however large its part. The U lowers the filled states of the shell that it acts on and raises the empty ones, so these figures depend on its size."]}, "run_times": {"this_property": ["Our DFT code, r²SCAN+U single point with density of states, 2 runs (40 atoms, 8×8×8 k-mesh for the density of states, spin-polarised): 2.8 min (5×5×5 k-mesh) and 3.1 min (4×4×4 k-mesh) on 16 vCPUs (AMD EPYC).", "Our DFT code, r²SCAN+U single point with density of states (40 atoms, 4×4×4 k-mesh, 8×8×8 k-mesh for the density of states, spin-polarised): 3.6 min on 32 vCPUs (AMD EPYC).", "Together these used 3.5 vCPU-hours."]}}